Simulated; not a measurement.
{"formula": "TiNi5Pt6", "space_group": "C2/m", "property": "magnetocrystalline anisotropy and orbital moments", "method": {"name": "r²SCAN with spin–orbit coupling, in the projected form, by second variation, summed by tetrahedra, without the spins' canting", "program": "dft", "known_error": "On 20 ferromagnetic metals in our tests, given their measured structures and orders, it had the measured easy direction for 16 and the anisotropy constant within a factor of two for 10, but another order can reverse its sign. r²SCAN has no unique form for spins that can tilt. On 60 random magnets with small cells, in the DFT code but with smearing, older PAW data and coarser k-meshes, the spin–orbit part in its multicollinear form, which we trust less, differed from the projected form's by a median of 21%, and had the other sign for 6."}, "notes": ["The anisotropy field is 2K/M, the magnetic hardness is √(K/μ₀M²), and the bound on the energy product is for a coercivity as large as that field.", "With so heavy an element, second variation can be a third off a self-consistent result.", "The anisotropy is for 0 K, and includes the dipolar energy. We haven't tested the orbital moments against measurements.", "An element's sites are numbered as they come in the structure.", "The remaining notes are on the crystal's structure and ground state.", "r²SCAN can give a metal moments that are too large, or that the real one lacks, and can choose the wrong order."], "caution": "The crystal's structure or ground state is in some doubt; see the notes after the results.", "structure": {"cell": {"a": 13.053, "b": 5.453, "c": 4.538, "beta": 93.23}, "sites": [["Ti", "2a", 0, 0, 0], ["Ni", "2b", 0, 0.5, 0], ["Ni", "4i", 0.1648, 0, 0.6643], ["Ni", "4i", 0.3333, 0, 0.3312], ["Pt", "4h", 0, 0.2531, 0.5], ["Pt", "8j", 0.167, 0.2514, 0.1664]], "relaxed_in": "r²SCAN", "starting_structure": "a calculated one from the Alexandria database"}, "values": {"anisotropy_constant_MJ_per_m3": 1.36, "anisotropy_energy_meV_per_magnetic_atom": 0.27, "easy_axis": "[−0.07 0 1]", "hard_axis": "[403]", "direction_is_clear_of_the_k_point_error": true, "anisotropy_field_T": 8.6, "magnetic_hardness_parameter": 3.29, "bound_on_the_energy_product_kJ_per_m3": 31, "spin_magnetisation_T": 0.4, "orbital_moments_μB": {"spins along [−0.07 0 1]": {"Ti": -0.019, "Ni1": 0.016, "Ni2": 0.034, "Ni3": 0.048, "Pt1": 0.067, "Pt2": 0.059}, "spins along b": {"Ti": -0.023, "Ni1": 0.039, "Ni2": 0.032, "Ni3": 0.038, "Pt1": 0.053, "Pt2": 0.067}}}, "ground_state": {"method": "r²SCAN", "program": "dft", "energy_above_hull_meV_per_atom": 28, "magnetic_order": "ferromagnetic"}, "notes_on_the_results": {"notes": ["Spin–orbit coupling is added to the collinear state by second variation. In r²SCAN the spin moments within atomic spheres are Ti −0.16, Ni1 0.86, Ni2 0.95, Ni3 0.93, Pt1 0.20, Pt2 0.26 μB.", "The easiest direction is [−0.07 0 1]. Spins along b cost 0.273 meV per magnetic atom more, and along [403], the hardest, 0.901. The barrier between the first two is K = 1.36 MJ/m³, to within about 0.18 from the k-points and how they are summed.", "In meV per magnetic atom, the energy along b less that along [−0.07 0 1] is made of +0.202 from spin–orbit coupling in second variation with smearing, +0.072 from removing the smearing and +0.000 from the dipolar fields between the atoms (without a sample's shape). Half the change in each element's spin–orbit energy is Ti +0.001, Ni +0.096, Pt +0.035. That splits what two elements cause together equally between them, and would add up to the first part if second order were exact. Here the shares add up to +0.132, which is far from it, so they are at best a rough guide to which element causes the anisotropy.", "Orbital moments are means over a site's atoms, projected on orthogonalised (Löwdin) atomic orbitals, in second variation, and positive where parallel to the atom's spin.", "The dipolar part is summed over the spin density of the run without spin–orbit coupling. It leaves out each atom's field on itself, taking an atom to be all the points that lie nearest to it.", "In its projected form, r²SCAN sees the spin density only along the direction that is being tested, so a tilt of the spins away from that direction has no exchange field. Symmetry lets the spins cant when they lie along some of these directions. The projected form leaves out the energy of that canting, which can exceed the whole anisotropy, and reverse its sign.", "The finest k-mesh has 6,912 points. The directions' energies are summed on it by tetrahedra, which have no smearing but converge more slowly with the k-mesh. The density, the spin and orbital moments and the elements' shares have a Gaussian smearing of 0.1 eV. The PAW data and the cutoff, of 627 eV, are the defaults of the DFT code.", "The remaining notes are on the crystal's structure and ground state.", "Another structure of this formula, one from Alexandria in space group Cmmm, lies 19 meV per atom below the crystal."]}, "run_times": {"this_property": ["r²SCAN single point (12 atoms, 256 k-points, spin-polarised): 1.9 min on 8 vCPUs (Intel Xeon).", "NumPy and SciPy, dipolar sum over the spin density: 8 s on 8 vCPUs (Intel Xeon).", "r²SCAN single point with force-theorem magnetic anisotropy, continued from the converged state, 3 runs (12 atoms, 256 k-points, spin-polarised): from 2.2 min to 20 min (6,912-point k-mesh for the non-self-consistent bands) on 8 vCPUs (Intel Xeon), summing to 31 min.", "Together these used 4.4 vCPU-hours."]}}